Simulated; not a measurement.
{"material": "amorphous Si₇₇Al₁₃La₁₀ oxide", "nominal_atomic_percent": {"Al": 4.51, "La": 3.47, "O": 65.34, "Si": 26.69}, "how_its_cells_were_made": "The learned potential PET-MAD-S 1.6 cooled 6 melts of about 101 atoms (starting temperature 4000 to 4500 K) at 88 to 99 K/ps, with its pressure corrected to DFT's, to 45% of their starting temperature, and then to 300 K in a few ps. VASP, in r²SCAN+rVV10 without spin, then relaxed each glass's atoms and volume at 0 K. Springs kept the hot anions from pairing. So fast a quench leaves more disorder than a real glass has, and the composition may really crystallise or unmix.", "cell": "Number 4 of 6. One cell's values scatter about the glass's.", "atoms_in_the_cell": {"Al": 4, "La": 4, "O": 66, "Si": 27}, "structure": {"method": "A learned potential's quench, last relaxed in r²SCAN+rVV10 by our DFT code.", "cubic_cell_side_angstrom": 11.135, "positions_angstrom": {"Al": [[3.87, 10.31, 10.5], [6.5, 3.11, 1.62], [6.7, 5.57, 3.54], [1.33, 9.06, 5.76]], "La": [[4.34, 8.92, 2.43], [9.6, 3.54, 3.71], [9.97, 7.4, 7.14], [4.98, 1.8, 4.85]], "O": [[7.74, 0.75, 9.45], [0.34, 9.55, 7.08], [6.36, 5.66, 7.27], [4.75, 3.69, 6.88], [7.8, 0.33, 6.84], [6.47, 9.04, 2.17], [7.32, 1.38, 4.46], [8.83, 2.59, 7.92], [7.49, 7.08, 3.96], [4.26, 11.13, 3.04], [9.62, 6.44, 10.36], [3.75, 6.68, 0.78], [10.18, 9.84, 3.4], [2.99, 7.07, 9.42], [1.88, 5.88, 3.95], [10.37, 5.62, 3.71], [10.1, 0.41, 8.19], [7.4, 2.01, 0.67], [7.44, 4.24, 2.6], [0.71, 10.31, 9.64], [4.09, 0.21, 6.21], [0.35, 3.07, 7.55], [0.34, 7.66, 5.17], [5.39, 4.5, 0.72], [9.89, 4.99, 8.26], [9.67, 8.97, 8.73], [5.39, 3.72, 9.42], [9.06, 8.33, 1.75], [0.85, 5.38, 10.02], [7.46, 5.19, 10.43], [5.31, 6.33, 9.88], [7.94, 10.47, 0.53], [0.88, 2.1, 9.92], [7.37, 7.81, 0.04], [9.64, 3.98, 5.85], [3.51, 3.67, 4.58], [2.5, 9.81, 0.38], [5.11, 2.29, 2.29], [0.81, 7.0, 8.03], [9.98, 3.73, 10.51], [4.49, 0.45, 0.39], [11.13, 9.79, 1.01], [2.79, 3.44, 8.66], [2.97, 8.54, 5.86], [9.75, 1.16, 11.07], [3.64, 10.38, 8.8], [1.19, 3.39, 3.45], [3.11, 4.53, 2.12], [2.56, 1.6, 1.9], [0.24, 2.74, 1.23], [4.63, 1.56, 8.34], [0.43, 7.7, 2.58], [7.69, 7.23, 8.73], [2.1, 1.11, 7.74], [4.73, 8.78, 10.8], [9.74, 0.49, 5.11], [0.9, 7.88, 10.64], [5.2, 8.04, 7.47], [5.39, 8.44, 4.86], [0.12, 1.15, 3.17], [7.52, 7.9, 6.36], [6.2, 4.57, 4.9], [7.71, 9.84, 4.72], [4.28, 6.23, 5.84], [5.21, 6.14, 2.78], [1.18, 10.47, 4.72]], "Si": [[8.15, 0.81, 11.03], [1.16, 2.13, 2.41], [4.32, 5.44, 1.65], [1.38, 6.85, 9.49], [10.5, 8.87, 2.17], [4.35, 3.12, 8.35], [2.48, 4.4, 3.65], [4.17, 7.33, 10.45], [4.12, 1.06, 1.82], [5.33, 5.03, 6.16], [10.4, 5.12, 9.83], [8.11, 0.22, 5.24], [8.04, 6.73, 10.23], [10.78, 2.38, 10.91], [8.59, 0.98, 8.1], [10.94, 11.03, 4.17], [7.06, 8.36, 4.83], [7.7, 8.98, 1.14], [6.61, 7.23, 7.54], [3.61, 0.41, 7.71], [1.51, 2.41, 8.45], [1.03, 9.46, 10.97], [4.36, 7.85, 6.06], [9.95, 3.6, 7.35], [0.43, 6.67, 3.86], [10.77, 10.09, 8.44], [5.9, 4.92, 10.31]]}}, "density": {"method": "The volume that VASP's r²SCAN+rVV10 gave after the learned potential's quench.", "known_error": "It was 4% from the measured density (root mean square) in 45 oxide glasses and dense films.", "g_per_cm3": 2.98}, "thermal_conductivity": {"method": "Calculated by the harmonic theory of Allen and Feldman, in r²SCAN+rVV10 without spin, by our plane-wave PAW DFT code. That relaxed the cell's atoms again at its volume, to 0.003 eV/Å, and found its force constants by perturbation theory, at 500 eV and Γ. They were interpolated to 4×4×4 wavevectors, with the long-ranged forces of the Born charges. A mode's diffusivity sums its couplings to the others by the heat flux, and we gave that sum's delta function a Gaussian's standard deviation of 1.4 meV, which is four spacings of the lower half of the modes. The modes have Bose–Einstein statistics, and the structure is frozen at every temperature. Anharmonicity, the long free paths of sound waves, any electrons' heat and a film's interfaces are left out.", "known_error": "It usually reads low, and it failed its check on films. For about 55 bulk oxide glasses at room temperature, it gave a median 0.8 of the measured value, and 0.65 to 1.1 for eight in ten. About a quarter of those were measured as diffusivities, which we multiplied by our own heat capacities. For 19 oxide and nitride films the median was 0.8 too, but that range was 0.5 to 1.6, and it predicted the changes between one laboratory's films no better than assuming none. In–Zn and In–Ga–Zn oxides read 0.45 to 0.75, and no oxide of Hf or Zr could be checked. Other temperatures are nearly unchecked, and the cold values can be much lower still, as Si₃N₄'s was at 100 K.", "at_300_k_w_per_m_k": 0.84, "along_x_y_and_z_at_300_k_w_per_m_k": [0.76, 0.944, 0.816], "by_temperature_w_per_m_k": {"100 K": 0.412, "150 K": 0.576, "200 K": 0.693, "250 K": 0.777, "300 K": 0.84, "400 K": 0.927, "500 K": 0.981, "600 K": 1.02}}, "dielectric_response": {"method": "Perturbation theory in r²SCAN+rVV10 by our DFT code, on a shifted 2×2×2 mesh, with the ions' part from the harmonic modes at Γ. One soft mode can dominate that part in a cell.", "known_error": "These weren't themselves checked against measurements. In 356 oxide cells both constants were a median 2% above those of a method in VASP, whose static constant erred by about 25% against measured oxides. That one was 1.6 to 1.8 times too high for five of nine films with much La or Zr, and only 0.4 to 0.6 of the four highest measured constants, those of Nb₂O₅, SrTa₂O₆, LaLuO₃ and a bismuth borate.", "electronic_dielectric_constant": 2.52, "static_dielectric_constant": 6.26, "mean_born_charges_e": {"Al": 2.72, "La": 3.77, "O": -1.73, "Si": 3.26}}, "run_times": ["r²SCAN+rVV10 relaxation, perturbation theory with a field and Allen–Feldman sums in our DFT code (101 atoms): 420 s on 16 vCPUs (AMD EPYC)."]}